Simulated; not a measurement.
{"formula": "MgZnSn2", "space_group": "P4/mmm", "property": "optical response and colour of a metal", "method": {"name": "r²SCAN", "program": "dft", "known_error": "In our tests on 21 metals, its reflectance near 633 nm missed the measured one by 4 percentage points in the median, but by 19 to 28 in copper, TiN and AuAl₂, and in an earlier test by 38 in VN."}, "notes": ["The spectrum is that of independent particles, without local fields or spin–orbit coupling. The free electrons' damping isn't calculated, but taken as 0.1 eV. The transitions between bands are smeared by 0.1 eV, and their lifetimes, which would smooth peaks and dips, are left out.", "A reflectance is a flat surface's at normal incidence, and the colour is that of its mirror reflection in daylight. They and ε are means over polarisations. The film is free-standing and has that mean ε, and the sunlight is AM1.5G. The sphere is far smaller than the wavelength, and a value for a range is a mean over photon energy.", "The lowest plasmon is taken as the first energy at which ε₁ rises through zero with an ε₂ under 2, or under 5 if that zero is sharp. The strongest peak of energy loss can lie far higher. Over 8 eV ε₁ often grazes zero, so the plasmon can be many eV wide, and another zero could have counted. Its energy hasn't been tested against measurement.", "The remaining notes are on the crystal's structure and ground state.", "r²SCAN puts grey tin, the reference for Sn, about 0.1 eV per atom too far below white tin, the metal (against the real difference in Mehl et al., arXiv:2010.07168). So a metal's formation energy can be about 0.1 eV too high for each Sn atom, as our fit to measured intermetallics also finds, with a wide scatter. That changes its energy above the hull only where elemental Sn is a competing phase."], "structure": {"cell": {"a": 4.597, "c": 4.198}, "sites": [["Mg", "1a", 0, 0, 0], ["Zn", "1c", 0.5, 0.5, 0], ["Sn", "2e", 0, 0.5, 0.5]], "relaxed_in": "r²SCAN", "starting_structure": "a calculated one from the Alexandria database"}, "values": {"unscreened_plasma_energy_of_free_electrons_eV": 9.87, "least_unscreened_plasma_energy_over_polarisations_eV": 8.81, "polarisation_of_plasmon_and_onset": "across c", "lowest_plasmon_eV": 13.03, "interband_onset_eV": null, "reflectance_percent": {"450 nm": 80, "550 nm": 81, "633 nm": 83, "650 nm": 83}, "permittivity_at_633_nm": {"ε1": -32, "ε2": 19}, "interband_ε2": {"0.5 eV": 102, "0.75 eV": 48, "1 eV": 38, "1.25 eV": 23, "1.5 eV": 25, "2 eV": 17, "3 eV": 10, "5 eV": 2.0}, "plasmonic_quality_−ε1/ε2_at_633_nm": 1.7, "colour_CIELAB": {"L*": 92, "a*": 1, "b*": 1, "C*": 2}, "sunlight_absorbed_by_an_opaque_piece_percent": 14, "daylight_through_a_10_nm_film_percent": 16, "width_of_hyperbolic_range_eV": 0.0, "absorption_of_a_small_sphere_in_water_um2_per_um3": {"400 to 700 nm": 6.4, "700 to 1350 nm": 1.6}, "mean_interband_ε2_from_800_to_2500_nm": 42}, "ground_state": {"method": "r²SCAN", "program": "dft", "energy_above_hull_meV_per_atom": 199, "magnetic_order": "none"}, "notes_on_the_results": {"notes": ["The free electrons' plasma energy is 9.87 eV (10.4 across c and 8.8 along c). The plasmon is given for light polarised across c, where the crystal conducts best. With the transitions between bands, the lowest plasmon lies at 13.03 eV, where that polarisation's ε₁ rises through zero and ε₂, with the free electrons' part, is 0.24.", "For light polarised across c, the ε₂ of the transitions between bands is already over 1 at 0.3 eV, the lowest energy that is looked at, so no onset is given. A clear window, in which it stays under 1 just above the plasmon, is looked for only where the plasmon lies under 5 eV.", "At 633 nm, by axis, ε is −41 + 16i across c and −15 + 27i along c. Depending on the polarisation, it reflects 90% across c and 70% along c, a contrast of 20 points.", "The absorption of a small sphere of it in water has no strong, clear peak between 0.5 and 5 eV, but rises to 60 μm² per μm³ by 5 eV. The sphere's plasmon needs ε₁ near −3.5 and a small ε₂."]}, "run_times": {"this_property": ["r²SCAN single point with independent-particle optics (4 atoms, 686 k-points, 53 bands, k·p interpolation between the k-points): 56 s on 4 vCPUs (Intel Xeon)."]}}